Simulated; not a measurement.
{"title": "The residual resistivity of TiSi2 (C49) with vacancies on sites of Ti, 12.1 for each 100 of all its sites, which is 36% of its Ti sites", "composition, at.%": {"Ti": 24.1, "Si": 75.9}, "the perfect crystal": "TiSi2 (C49), Cmcm (63)", "series": ["The residual resistivity of TiSi2 (C49) with vacancies on sites of Ti", "The residual resistivity of TiSi2 (C49) with defects, about 12 for each 100 of all the crystal's sites", "The residual resistivity of silicides with vacancies on sites of the other element, about 12 for each 100 of all the crystal's sites"], "method": "The Kubo–Greenwood formula, summed by our own script on the levels and velocities of plane-wave PAW DFT in VASP 6.6.1, in r²SCAN, PBEsol and LDA, all on structures that PBEsol relaxed at 400 eV on 2×2×2 k-points. Each method has one self-consistent run on each cell, on 8 other inequivalent k-points, at 400 eV, with a Gaussian smearing of 0.1 eV and the PBE PAW datasets Si and Ti_pv. The runs have no spin, and no moments were tried. A periodic cell conducts perfectly by itself, so each one's conductivity, as a mean over directions, was summed with an added scattering rate η of 0.1 to 0.5 eV (a Lorentzian's half width), and fitted to 1/(ρ + aη) + cη. The result is the cells' mean ρ, and the extrapolation is our own. The atoms are at rest, so it leaves out phonons, as well as grain boundaries, surfaces, spin–orbit coupling and localisation beyond the cell.", "structures found by": "Three supercells of different shapes each had 66 Ti and 132 Si sites. In each, 24 random Ti atoms were taken out. Each cell was shaken and relaxed on the learned potential PET-MAD, and PBEsol then relaxed its atoms and its cell. The disorder is frozen in, and wasn't annealed. We didn't calculate whether the crystal would hold so much, or would hold it in this form, so a real film may instead have other defects, clusters or a second phase.", "our tests": "We compared about 680 of our results with about 3 defects for each 100 sites, in PBEsol, with the dilute limit by another method and program, which they needn't match exactly. In hosts with ample carriers, about 530 defects with no spin gave a median of 0.99 times that limit, with four fifths between 0.78 and 1.22 times, and all between 0.3 and 2.5. Another 70 weak scatterers, whose limit is under 5 µΩ·cm, gave 0.8 to 2.3 times, and 34 that were run with spin 0.2 to 1.9. In semimetals and other hosts with few carriers, 46 gave 0.1 to 3.3 times. That leaves out the cases that we call unresolved and ten whose guests lay in another place, and no larger amount was compared. The functionals share these errors, so their spread is no bound on them.", "lab check": "This method narrowly passed its lab check on crystals. r²SCAN (or PBEsol, for three with moments) was off by a factor of 1.32 on average, where our limit for passing is 1.35, against the measured residual resistivities of 21 crystals with 2 to 26% of vacancies or solutes. It gave 0.6 to 1.3 times the measured value, but 3.5 times for one nitride whose perfect crystal is unstable. It put in the right order all ten pairs that differ only in amount, and whose measured values differ by over 20%. None had interstitials or exchanged atoms, and none was of NiAl, TiN, Ru, Mo, Rh or Ir.", "doubts": ["Some of these results are doubtful; see the notes after them."], "results": {"r²SCAN": {"the residual resistivity, in µΩ·cm": 155, "the same from each cell alone, µΩ·cm": [152, 150, 164], "the same from η of 0.2 to 0.6 eV, µΩ·cm": 155, "the same for the perfect crystal, which should give zero, µΩ·cm": 7.4, "states at the Fermi level, per eV and atom": 0.36, "the perfect crystal's states there": 0.24}, "PBEsol": {"the residual resistivity, in µΩ·cm": 152, "the same from each cell alone, µΩ·cm": [149, 144, 162], "the same from η of 0.2 to 0.6 eV, µΩ·cm": 151, "the same for the perfect crystal, which should give zero, µΩ·cm": 8.8, "states at the Fermi level, per eV and atom": 0.39, "the perfect crystal's states there": 0.26}, "LDA": {"the residual resistivity, in µΩ·cm": 153, "the same from each cell alone, µΩ·cm": [150, 145, 163], "the same from η of 0.2 to 0.6 eV, µΩ·cm": 152, "the same for the perfect crystal, which should give zero, µΩ·cm": 9.2, "states at the Fermi level, per eV and atom": 0.4, "the perfect crystal's states there": 0.26}}, "the methods' range, as % of their mean": 2, "the resistivity over the number of defects for each 100 of all the sites, µΩ·cm": {"r²SCAN": 13, "PBEsol": 13, "LDA": 13}, "each element's rough share of the states at the Fermi level within the atoms' spheres, in r²SCAN, %": {"Ti": 67, "Si": 33}, "the relaxed cells, in PBEsol": {"density, g/cm³": 3.65, "the perfect crystal's density, g/cm³": 4.13, "swelling over the perfect crystal with as many sites, % by volume (unsure by 0.5 points or more)": -5.8, "the largest principal strain of any cell against the perfect crystal, at equal volumes, % (unsure by up to 2 points)": 3.1, "rms move of the atoms from their sites, Å": 0.2, "shortest and typical distance from an atom of the first element to the nearest of the second, Å": {"Ti–Ti": [2.95, 3.13], "Ti–Si": [2.46, 2.53], "Si–Si": [2.32, 2.43]}}, "the first cell": {"vectors, Å": [[1.743, -6.333, -10.628], [13.986, -0.001, 3.55], [-0.003, -12.715, 7.118]], "atoms, Å": [["Si", 3.43, -7.26, -8.04], ["Si", 3.28, -18.26, -2.54], ["Si", 3.43, -15.91, -0.87], ["Si", 1.75, -2.88, 0.86], ["Si", 3.49, -7.07, -4.4], ["Si", 3.33, -5.54, -6.29], ["Si", 3.51, -15.74, 2.72], ["Si", 3.51, -9.64, -6.2], ["Si", 3.47, -7.23, -0.9], ["Si", 3.63, -5.52, -2.55], ["Si", 3.63, -3.2, -0.85], ["Si", 3.45, -9.74, -2.67], ["Si", 3.67, -7.08, 2.68], ["Si", 3.73, -5.54, 0.83], ["Si", 3.53, -3.1, 2.58], ["Si", 3.46, -9.73, 0.89], ["Si", 5.45, -13.64, -4.6], ["Si", 5.12, -11.79, -6.12], ["Si", 5.22, -9.64, -4.45], ["Si", 3.54, -9.55, 4.44], ["Si", 5.12, -13.62, -0.99], ["Si", 5.31, -11.9, -2.62], ["Si", 5.28, -9.8, -0.86], ["Si", 5.2, -15.71, -2.57], ["Si", 5.04, -13.52, 2.79], ["Si", 5.27, -11.9, 0.95], ["Si", 5.23, -10.02, 2.66], ["Si", 5.22, -15.87, 0.91], ["Si", 5.0, -13.49, 6.31], ["Si", 5.42, -11.79, 4.56], ["Si", 5.29, -9.56, 6.24], ["Si", 5.22, -3.2, -2.65], ["Si", 6.86, -7.14, -8.09], ["Si", 7.19, -18.14, -2.62], ["Si", 7.04, -15.98, -0.85], ["Si", 5.29, -3.36, 0.9], ["Si", 6.98, -7.1, -4.41], ["Si", 7.09, -5.53, -6.29], ["Si", 6.96, -15.82, 2.7], ["Si", 6.99, -9.66, -6.24], ["Si", 7.07, -7.2, -0.8], ["Si", 6.83, -5.52, -2.54], ["Si", 6.98, -3.25, -0.88], ["Si", 7.0, -9.7, -2.62], ["Si", 6.88, -7.26, 2.65], ["Si", 6.73, -5.53, 0.89], ["Si", 6.98, -3.29, 2.66], ["Si", 7.1, -9.51, 0.96], ["Si", 8.76, -13.57, -4.55], ["Si", 6.86, -5.59, 4.32], ["Si", 8.73, -9.54, -4.47], ["Si", 6.98, -9.34, 4.48], ["Si", 8.7, -13.24, -0.78], ["Si", 8.75, -11.79, -2.6], ["Si", 8.75, -9.81, -0.92], ["Si", 8.75, -16.03, -2.58], ["Si", 8.72, -13.34, 2.79], ["Si", 8.41, -11.7, 1.05], ["Si", 8.77, -9.02, 2.7], ["Si", 8.74, -15.89, 0.94], ["Si", 8.79, -13.4, 6.17], ["Si", 8.42, -11.68, 4.5], ["Si", 8.72, -9.46, 6.23], ["Si", 8.76, -3.02, -2.64], ["Si", 10.44, -6.97, -7.98], ["Si", 8.5, -11.77, 7.97], ["Si", 10.48, -15.88, -0.81], ["Si", 8.76, -3.2, 0.89], ["Si", 10.48, -7.1, -4.48], ["Si", 10.37, -5.38, -6.25], ["Si", 10.49, -15.69, 2.75], ["Si", 10.49, -9.55, -6.23], ["Si", 10.52, -7.32, -0.77], ["Si", 10.49, -5.66, -2.61], ["Si", 10.47, -3.08, -0.87], ["Si", 10.49, -9.68, -2.69], ["Si", 10.6, -7.34, 2.55], ["Si", 10.51, -5.63, 0.89], ["Si", 10.47, -3.19, 2.65], ["Si", 10.45, -9.42, 0.87], ["Si", 10.54, -7.24, 6.29], ["Si", 10.46, -5.79, 4.39], ["Si", 12.23, -9.56, -4.47], ["Si", 10.46, -9.42, 4.48], ["Si", 12.42, -13.51, -0.84], ["Si", 12.29, -11.86, -2.54], ["Si", 12.21, -9.73, -0.9], ["Si", 12.27, -15.74, -2.59], ["Si", 12.23, -13.56, 2.75], ["Si", 12.11, -11.74, 0.78], ["Si", 12.27, -9.57, 2.68], ["Si", 12.28, -15.73, 0.94], ["Si", 12.14, -13.51, 6.18], ["Si", 12.33, -11.81, 4.37], ["Si", 12.25, -9.44, 6.27], ["Si", 12.22, -15.78, 4.48], ["Si", 12.52, -0.89, 2.71], ["Si", 12.27, -12.04, 8.07], ["Si", 14.0, -15.49, -0.85], ["Si", 12.25, -3.07, 0.9], ["Si", 14.15, -7.22, -4.47], ["Si", 14.17, -18.26, 0.98], ["Si", 14.04, -15.93, 2.73], ["Si", 12.25, -3.13, 4.44], ["Si", 13.83, -7.22, -0.81], ["Si", 14.09, -5.54, -2.69], ["Si", 14.03, -3.04, -0.78], ["Si", 13.97, -9.7, -2.64], ["Si", 13.91, -7.26, 2.57], ["Si", 13.97, -5.6, 0.91], ["Si", 13.96, -2.97, 2.66], ["Si", 13.93, -9.77, 0.9], ["Si", 13.89, -7.18, 6.32], ["Si", 14.05, -5.67, 4.41], ["Si", 1.75, -9.44, -8.0], ["Si", 13.98, -9.69, 4.45], ["Si", 1.74, -13.55, -4.29], ["Si", 1.81, -11.83, -6.11], ["Si", 1.75, -9.8, -4.48], ["Si", 13.99, -9.38, 7.99], ["Si", 1.51, -13.49, -1.01], ["Si", 1.39, -11.8, -2.7], ["Si", 1.7, -9.68, -0.87], ["Si", 1.74, -15.62, -2.57], ["Si", 1.76, -13.54, 2.86], ["Si", 1.71, -11.95, 0.93], ["Si", 1.81, -9.66, 2.7], ["Si", 1.74, -15.97, 0.95], ["Si", 2.46, -0.98, -0.84], ["Si", 1.95, -11.71, 4.39], ["Si", 3.49, -15.62, -4.35], ["Si", 1.8, -2.8, -2.59], ["Ti", 1.8, -5.06, 2.54], ["Ti", 3.42, -13.94, 0.87], ["Ti", 3.4, -11.6, -0.94], ["Ti", 3.42, -11.38, 6.37], ["Ti", 5.23, -7.63, -6.2], ["Ti", 5.2, -17.79, -0.87], ["Ti", 5.25, -7.72, -2.63], ["Ti", 5.23, -5.08, -4.47], ["Ti", 5.19, -7.79, 0.83], ["Ti", 7.09, -13.95, -2.61], ["Ti", 7.01, -11.52, -4.43], ["Ti", 6.96, -13.92, 0.93], ["Ti", 6.89, -13.93, 4.52], ["Ti", 6.99, -1.28, 0.86], ["Ti", 8.72, -7.61, -6.24], ["Ti", 8.74, -7.68, -2.67], ["Ti", 8.72, -5.03, -4.35], ["Ti", 8.74, -5.11, -0.88], ["Ti", 8.72, -5.2, 2.64], ["Ti", 10.43, -13.9, -2.55], ["Ti", 10.47, -11.53, -4.49], ["Ti", 10.47, -13.86, 0.92], ["Ti", 10.43, -11.38, 2.72], ["Ti", 10.47, -1.23, 0.94], ["Ti", 10.49, -11.39, 6.25], ["Ti", 12.25, -7.56, -6.22], ["Ti", 12.3, -17.71, -0.81], ["Ti", 12.24, -7.67, -2.69], ["Ti", 12.21, -5.02, -4.44], ["Ti", 12.23, -5.07, -0.89], ["Ti", 12.33, -7.65, 4.45], ["Ti", 12.26, -5.07, 2.68], ["Ti", 14.0, -11.47, -4.49], ["Ti", 14.01, -13.96, 4.53], ["Ti", 13.96, -11.47, 6.32], ["Ti", 0.01, -11.27, 6.21], ["Ti", 1.71, -7.68, -6.09], ["Ti", 1.72, -7.75, -2.71], ["Ti", 1.76, -5.03, -4.32], ["Ti", 1.75, -7.69, 0.92], ["Ti", 1.76, -4.98, -0.9], ["Ti", 1.8, -7.57, 4.35]]}, "notes_on_the_results": {"doubts": ["A cell changed its shape by 3%, which a film's surroundings might not allow."]}, "run_times": ["relaxations with the learned potential PET-MAD, and not DFT, 4 runs (174 to 198 atoms): 38 to 1,384 s each on 4 vCPUs (AMD EPYC).", "PBEsol relaxation, in VASP, 6 runs (174 to 198 atoms): 1,616 to 3,861 s each on 32 vCPUs (AMD EPYC).", "r²SCAN single point with optical matrix elements, in VASP, 6 runs (174 to 198 atoms): 1,259 to 2,197 s each on 32 vCPUs (AMD EPYC, Intel Xeon).", "PBEsol single point with optical matrix elements, in VASP, 6 runs (174 to 198 atoms): 851 to 1,379 s each on 32 vCPUs (AMD EPYC, Intel Xeon).", "LDA single point with optical matrix elements, in VASP, 6 runs (174 to 198 atoms): 1,025 to 1,805 s each on 32 vCPUs (AMD EPYC, Intel Xeon)."]}